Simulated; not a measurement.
{"formula": "Ho2ReC2", "space_group": "Pnma", "property": "orbital make-up of the electronic states", "method": {"name": "r²SCAN, with Löwdin's projections of the states", "program": "our DFT code", "known_error": "In our tests on 61 crystals, our DFT code and VASP agreed within 0.05 eV on a centre and 1 point on a share nine times in ten, but another choice of orbitals often changes a share by 10 to 60% of itself, and typically moves a centre by 0.1 eV, or by 0.3 for an early metal's d and 0.7 for a metal's p."}, "notes": ["Our DFT code projects the states on free atoms' orbitals, made orthogonal by Löwdin's method, and our own script averages over energy, so counts and shares are approximate.", "A shell's centre is the mean energy of the middle 80% of its filled states, over all its element's atoms, and its marks are the means around their 10% and 90% points. Its count includes its share of the bonds, so a formally empty shell has one too.", "Energies are from the Fermi level, and states are counted down to −12 eV, or −17 for Ho 5d and C 2p. A shell may have gaps between its marks, so its centre is a mean and needn't be a level. Weight in a distant band can pull a mark far out, and the centre too.", "Densities of states are of both spins, and are converged to about 5%, except beside narrow peaks and in dips. Those at the Fermi level are averaged over about 0.1 eV, so beside a steep edge they take in its tail.", "The rest of the states lies in shells that aren't named, such as most elements' outer s, or in no orbital, as between the atoms. Most metals' empty p shells aren't projected on, so their neighbours' counts and shares take in part of that weight.", "The d shell of Ho is wide enough to take in part of the neighbours' states, so its weight in the filled states and at the Fermi level can be too high.", "These states are calculated without spin–orbit coupling, which would split Re 5d.", "The remaining notes are on the crystal's structure and ground state.", "Ho is calculated as trivalent, with its 4f electrons held in the core, so their moment and levels are left out. Its PAW file is pslibrary's, regenerated with an added f projector that was set by agreement with VASP.", "The ground state's values with spin–orbit coupling are our DFT code's without it, plus the changes that VASP finds in r²SCAN, since our DFT code can't add it with our PAW files that hold 4f electrons in the core."], "values": {"filled_shells": {"Ho 5d": {"electrons_per_atom": 2.0, "centre_eV": null, "lower_mark_eV": null, "upper_mark_eV": -0.5}, "Re 5d": {"electrons_per_atom": 5.7, "centre_eV": -3.29, "lower_mark_eV": null, "upper_mark_eV": -1.0}, "C 2p": {"electrons_per_atom": 3.3, "centre_eV": -3.45, "lower_mark_eV": -5.3, "upper_mark_eV": -1.6}}, "states_at_the_fermi_level_per_eV_per_atom": 0.37, "mean_states_per_eV_per_atom_in_ranges_from_the_fermi_level": {"−1.5 to 0 eV": 0.39, "−0.3 to 0 eV": 0.33, "0 to 0.3 eV": 0.25, "0 to 1.5 eV": 0.39}, "shares_at_the_fermi_level_percent": {"Ho 5d": 46, "Re 5d": 25, "C 2p": 14, "the rest": 15}, "states_at_the_fermi_level_per_eV_per_atom_of_its_element": {"Ho 5d": 0.42, "Re 5d": 0.46, "C 2p": 0.13}}, "structure": {"cell": {"a": 6.526, "b": 5.073, "c": 9.798}, "sites": [["Ho", "4c", 0.0334, 0.25, 0.216], ["Ho", "4c", 0.1793, 0.25, 0.5565], ["Re", "4c", 0.2202, 0.25, 0.8662], ["C", "4c", 0.3225, 0.25, 0.049], ["C", "4c", 0.4528, 0.25, 0.7409]], "relaxed_in": "r²SCAN", "starting_structure": "a calculated one from the Materials Project"}, "ground_state": {"method": "r²SCAN", "program": "our DFT code", "energy_above_hull_meV_per_atom": 0, "magnetic_order_without_4f_moments": "none"}, "notes_on_the_results": {"notes": ["Part of Ho 5d lies far down, among the s bands, which pull its lower mark down to −8.9 eV, and can pull its centre too, which comes out at −2.89 eV, so neither is given as a value.", "Part of Re 5d lies far down, among the s bands, which pull its lower mark down to −7.1 eV, so that isn't given as a value.", "Within 1.5 eV of the Fermi level the density of states, per eV and atom and averaged over about 0.1 eV, is highest (0.62) at −0.85 eV. It stays above half of that from −1.38 to −0.58 eV. Within 1.5 eV of the Fermi level it is lowest (0.17) at +0.35 eV."]}, "run_times": {"this_property": ["Our DFT code, r²SCAN single point with density of states (20 atoms, 168 k-points, 910-point k-mesh for the density of states): 54 s on 16 vCPUs (AMD EPYC)."]}}